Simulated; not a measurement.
{"formula": "KAlSiO4", "space_group": "P6_3", "property": "electronic permittivity and Born charges", "method": {"name": "HSE06 perturbation theory, with the ions held, on the structure from r²SCAN", "program": "dft", "known_error": "In our tests of HSE06 on 19 crystals without moments, the electronic permittivity was typically 2% from the measured one, and at worst 35% too low."}, "notes": ["The indices and the reflectance, at normal incidence, hold well below the gap and above the vibrations, and the polarisability is by Clausius and Mossotti's relation. A single permittivity is a mean over directions, and the single index and the reflectance follow from the mean electronic permittivity. The principal indices are listed lowest first, and the birefringence is their spread.", "Tensors have x along a and y in the plane of a and b, and a Born tensor is that of the atom at its site's listed position, with a row for each direction of the field. An element's sites are numbered in the structure's order.", "The structure's stability wasn't tested in HSE06.", "The remaining notes are on the crystal's structure and ground state.", "The gap in r²SCAN is typically 20 to 30% too narrow, by our tests."], "values": {"electronic_permittivity": 2.31, "refractive_index": 1.52, "principal_refractive_indices": [1.518, 1.522, 1.522], "birefringence": 0.004, "reflectance_below_the_gap": 0.043, "electronic_polarisability_Å3_per_formula_unit": 7.31, "electronic_permittivity_tensor": [[2.32, 0, 0], [0, 2.32, 0], [0, 0, 2.3]], "born_charges_e": [{"site": "K", "mean": 1.18, "tensor": [[1.16, -0.01, 0], [0.01, 1.16, 0], [0, 0, 1.23]]}, {"site": "Al", "mean": 2.69, "tensor": [[2.69, 0.18, 0], [-0.18, 2.69, 0], [0, 0, 2.7]]}, {"site": "Si", "mean": 3.08, "tensor": [[3.08, -0.16, 0], [0.16, 3.08, 0], [0, 0, 3.09]]}, {"site": "O1", "mean": -1.79, "tensor": [[-1.26, 0, 0], [0, -1.26, 0], [0, 0, -2.85]]}, {"site": "O2", "mean": -1.72, "tensor": [[-2.23, -0.4, -0.39], [-0.39, -1.55, -0.18], [-0.44, -0.21, -1.39]]}]}, "measured": ["The measured refractive index is 1.542, for light polarised in the basal plane, on hydrothermally grown crystals (Kopp et al., American Mineralogist, 1961).", "An index that is measured with visible or near-infrared light lies above its long-wavelength limit, and the more so the nearer the light is to the gap.", "Measured: refractive index 1.54 (kalsilite, at 589 nm, single listed value).", "Measured: refractive index 1.542 (kalsilite, at 589 nm).", "Measured: refractive index 1.541 (kalsilite, at 589 nm).", "Measured: size of the birefringence 0.005 (kalsilite, at 589 nm)."], "structure": {"cell": {"a": 5.147, "c": 8.777}, "sites": [["K", "2a", 0, 0, 0], ["Al", "2b", "1/3", "2/3", 0.1929], ["Si", "2b", "1/3", "2/3", 0.8108], ["O", "2b", "1/3", "2/3", 0.9951], ["O", "6c", 0.0149, 0.6239, 0.7527]], "relaxed_in": "r²SCAN", "starting_structure": "a calculated one from the Materials Project"}, "ground_state": {"method": "r²SCAN", "program": "dft", "energy_above_hull_meV_per_atom": 0, "magnetic_order": "none"}, "run_times": {"this_property": ["HSE06 single point (14 atoms, 18 k-points): 8 s on 16 vCPUs (AMD EPYC).", "HSE06 DFPT permittivity and Born charges with their ground state (14 atoms, 18 k-points, further k-points of its own for the field's response): 29 s on 16 vCPUs (AMD EPYC).", "Together these used 9.9 vCPU-minutes."]}}